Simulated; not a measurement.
{"formula": "YFeSi", "space_group": "P4/nmm", "property": "a calculation that gave no result", "of": {"calculation": "the spins' linear response", "settings": {"transition": "Néel", "functional": "r2SCAN"}}, "method": {"name": "the spins' linear response, for the crystal as relaxed in r²SCAN", "program": "dft"}, "notes": ["The remaining notes are on the crystal's structure and ground state.", "r²SCAN puts the magnetic metals Cr, Fe and Co too low in energy beside many of their compounds, so one that has been made can seem unstable, most of all where that element is among its competing phases.", "r²SCAN can give a metal moments that are too large, or that the real one lacks, and can choose the wrong order."], "caution": "The crystal's structure or ground state is in some doubt; see the notes after the results.", "structure": {"origin_choice": 2, "cell": {"a": 4.06, "c": 6.621}, "sites": [["Y", "2c", 0.25, 0.25, 0.3246], ["Fe", "2a", 0.75, 0.25, 0], ["Si", "2c", 0.25, 0.25, 0.8033]], "relaxed_in": "r²SCAN", "starting_structure": "a calculated one from the Open Quantum Materials Database"}, "ground_state": {"method": "r²SCAN", "program": "dft", "energy_above_hull_meV_per_atom": 57, "magnetic_order": "antiferromagnetic", "kind_of_order_is_decided_in_this_method": false}, "notes_on_the_results": {"notes": ["The calculation in r²SCAN gave no ordering temperature. The response couldn't be completed, as happens where a moment dies on the finer mesh or the state is unstable, so there are no values.", "The remaining notes are on the crystal's structure and ground state.", "Learned potentials relaxed some other structures of this formula and put them higher, and DFT didn't calculate them, so one may still be lower.", "The magnetic order is undecided, since the lowest states are too close to rank with confidence.", "In its magnetic order, a distortion strains the crystal by up to 0.8%, which is averaged out in the structure that is given."]}, "run_times": {"this_calculation": ["r²SCAN single point (12 atoms, 72 k-points, spin-polarised, light settings): 14 s on 4 vCPUs (AMD EPYC).", "r²SCAN single point with exchange couplings, stopped by an error (12 atoms, 432 k-points, spin-polarised): 3.4 min on 16 vCPUs (AMD EPYC).", "Together these used 55 vCPU-minutes."]}}